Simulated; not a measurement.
{"formula": "Co2RhBr8", "space_group": "C2/m", "property": "band gap", "method": {"name": "HSE06, without phonons or spin–orbit coupling", "program": "dft", "known_error": "In our tests on 44 magnetic insulators of 3d metals, HSE06 missed the measured gap, mostly an edge of absorption, by 0.7 eV on average, and was usually too wide."}, "notes": ["Whether the gap is direct is judged in the zone of the magnetic cell, which is twice as large as the crystal's primitive cell and folds its bands.", "HSE06 can hold up moments and open a false gap in a compound that is really a metal, as many with one d electron or a mixed valence are.", "The remaining notes are on the crystal's structure and ground state.", "r²SCAN+U+rVV10 can choose the wrong magnetic order, or give one to a crystal that really has none."], "caution": "The crystal's structure or ground state is in some doubt; see the notes after the results.", "values": {"band_gap_eV": 0.13, "gap_type": "indirect", "least_direct_gap_eV": 0.23, "sizes_of_the_largest_moments_within_atomic_spheres_μB": {"Co": 2.62, "Br": 0.17}}, "structure": {"cell": {"a": 13.498, "b": 7.117, "c": 6.309, "beta": 86.76}, "sites": [["Co", "4i", 0.1592, 0, 0.4077], ["Rh", "2a", 0, 0, 0], ["Br", "4i", 0.1608, 0, 0.7914], ["Br", "4i", 0.3297, 0, 0.314], ["Br", "8j", 0.0684, 0.2449, 0.2338]], "relaxed_in": "r²SCAN+U+rVV10 (U = 2.3 eV on Co)", "starting_structure": "a calculated one from the Alexandria database"}, "ground_state": {"method": "r²SCAN+U+rVV10", "program": "dft", "energy_above_hull_meV_per_atom": 112, "band_gap_eV": 0.0, "magnetic_order": "antiferromagnetic"}, "notes_on_the_results": {"notes": ["The remaining notes are on the crystal's structure and ground state.", "In its magnetic order, a distortion strains the crystal by up to 0.4% and shifts atoms by up to 0.02 Å, which is averaged out in the structure that is given.", "The ground state's Fermi level lies about 0.3 eV below a gap of about 1.4 eV, with 2 holes between them for every 22 atoms.", "The crystal comes out as a metal with its U, which suits insulators: a U favours moments, and an order of charges or orbitals that would open a gap can be missed."]}, "run_times": {"this_property": ["HSE06 single point with band energies, 3 runs (22 atoms, 18 k-points, spin-polarised): from 77 s (bands at 9 k-points) to 2.5 min (bands at 7 k-points) on 32 vCPUs (Intel Xeon), summing to 5.2 min.", "PBEsol+U single point, 2 runs (22 atoms, 4 k-points, spin-polarised): 13 to 15 s each on 4 vCPUs (Intel Xeon).", "PBEsol+U search for the lowest filling of the orbitals (22 atoms, 4 k-points, spin-polarised, light settings): 2.0 min on 4 vCPUs (Intel Xeon).", "Together these used 2.9 vCPU-hours."]}}